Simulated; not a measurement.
{"series": "Mg adatoms on θ-TaN(0001), with different endings", "what_changes": "the surface's ending", "about": "These values are gathered from the members' own records, and the series may have further members that aren't given here. A pair of members is compared in the methods that have both. The methods disagree on it if two put it in opposite orders, each by more than any stated margin, and it's otherwise too close to tell if one is within that margin. Signs are counted likewise. A percentage is null where the mean size is within the margin. Agreement between methods doesn't show that they're right.", "quantities": [{"quantity": "barrier for hopping, in the easiest direction, in eV", "methods_and_checks": ["Plane-wave PAW in the DFT code. Sites and paths were searched on a learned potential that was corrected to each member's first method, and were converged in every semilocal one, while any hybrid's values are single points. A barrier for hopping is the highest saddle on the lowest route that was found from the adatom's lowest site to a copy of it, less that site's energy. On flat faces, mostly of metals, r²SCAN+rVV10's barriers have a median error of 26% against 87 measurements, which misses our mark of 20%. Only 9 of them weren't on metals."], "members": [{"member": "bare θ-TaN(0001), ending in Ta", "note": "Its own record lists a doubt.", "rev-vdW-DF2": 0.135, "r²SCAN+rVV10": 0.152, "RPBE": 0.128}, {"member": "θ-TaN(0001), with a full layer of NH in the places of the next N", "note": "Its own record lists a doubt. The search's lowest site opens no bond of the surface's caps. A separate start, with the atom inside one of the surface's bonds to H, ended with one N–H bond open, 0.02 eV lower in rev-vdW-DF2. In RPBE it's over 0.05 eV lower. That is only a local minimum, and other such structures, which can be far lower, weren't sought. Any adsorption energy in this series is that of the opened structure in RPBE, and otherwise the site's.", "rev-vdW-DF2": 0.629, "r²SCAN+rVV10": 0.692, "RPBE": 0.574}], "agreement": {"margin": 0.02, "all methods": {"on_each_member's_sign": {"agree": 2, "disagree": 0}, "on_each_pair's_order": {"agree": 1, "disagree": 0}}, "r²SCAN+rVV10 against rev-vdW-DF2": {"on_each_member's_sign": {"agree": 2, "disagree": 0}, "on_each_pair's_order": {"agree": 1, "disagree": 0}, "mean_difference": 0.04, "mean_absolute_difference_as_percent_of_the_mean_size": 10.5, "mean_absolute_difference_in_changes_between_members_as_percent_of_their_mean_size": 9.3}, "RPBE against rev-vdW-DF2": {"on_each_member's_sign": {"agree": 2, "disagree": 0}, "on_each_pair's_order": {"agree": 1, "disagree": 0}, "mean_difference": -0.031, "mean_absolute_difference_as_percent_of_the_mean_size": 8.1, "mean_absolute_difference_in_changes_between_members_as_percent_of_their_mean_size": 9.7}}}, {"quantity": "adsorption energy, in eV", "methods_and_checks": ["Plane-wave PAW in the DFT code. Sites and paths were searched on a learned potential that was corrected to each member's first method, and were converged in every semilocal one, while any hybrid's values are single points. An adsorption energy is from the clean slab and the free atom, and is negative where the atom binds. Against 26 measured adsorption energies of metal atoms, nearly all on metals, r²SCAN+rVV10's median error is 26% (0.53 eV; always guessing the measured median gives 15%), and it binds too strongly in 21. That misses our mark of 10%."], "members": [{"member": "bare θ-TaN(0001), ending in Ta", "note": "Its own record lists a doubt.", "rev-vdW-DF2": -2.121, "r²SCAN+rVV10": -2.64, "RPBE": -1.935}, {"member": "θ-TaN(0001), with a full layer of NH in the places of the next N", "note": "Its own record lists a doubt. The search's lowest site opens no bond of the surface's caps. A separate start, with the atom inside one of the surface's bonds to H, ended with one N–H bond open, 0.02 eV lower in rev-vdW-DF2. In RPBE it's over 0.05 eV lower. That is only a local minimum, and other such structures, which can be far lower, weren't sought. Any adsorption energy in this series is that of the opened structure in RPBE, and otherwise the site's.", "rev-vdW-DF2": -1.52, "r²SCAN+rVV10": -2.036, "RPBE": -1.216}], "agreement": {"margin": 0.02, "all methods": {"on_each_member's_sign": {"agree": 2, "disagree": 0}, "on_each_pair's_order": {"agree": 1, "disagree": 0}}, "r²SCAN+rVV10 against rev-vdW-DF2": {"on_each_member's_sign": {"agree": 2, "disagree": 0}, "on_each_pair's_order": {"agree": 1, "disagree": 0}, "mean_difference": -0.518, "mean_absolute_difference_as_percent_of_the_mean_size": 28.4, "mean_absolute_difference_in_changes_between_members_as_percent_of_their_mean_size": 0.5}, "RPBE against rev-vdW-DF2": {"on_each_member's_sign": {"agree": 2, "disagree": 0}, "on_each_pair's_order": {"agree": 1, "disagree": 0}, "mean_difference": 0.245, "mean_absolute_difference_as_percent_of_the_mean_size": 13.5, "mean_absolute_difference_in_changes_between_members_as_percent_of_their_mean_size": 19.6}}}]}